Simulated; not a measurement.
{"formula": "VCoIr", "space_group": "P6_3/mmc", "property": "orbital make-up of the electronic states", "method": {"name": "r²SCAN, with Löwdin's projections of the states", "program": "our DFT code", "known_error": "In our tests on 61 crystals, our DFT code and VASP agreed within 0.05 eV on a centre and 1 point on a share nine times in ten, but another choice of orbitals often changes a share by 10 to 60% of itself, and typically moves a centre by 0.1 eV, or by 0.3 for an early metal's d and 0.7 for a metal's p."}, "notes": ["Our DFT code projects the states on free atoms' orbitals, made orthogonal by Löwdin's method, and our own script averages over energy, so counts and shares are approximate.", "A shell's centre is the mean energy of the middle 80% of its filled states, over all its element's atoms, and its marks are the means around their 10% and 90% points. Its count includes its share of the bonds, so a formally empty shell has one too.", "Energies are from the Fermi level, and states are counted down to −12 eV, or −17 for V 3d. A shell may have gaps between its marks, so its centre is a mean and needn't be a level. Weight in a distant band can pull a mark far out, and the centre too.", "Densities of states are of both spins, and are converged to about 5%, except beside narrow peaks and in dips. Those at the Fermi level are averaged over about 0.1 eV, so beside a steep edge they take in its tail.", "The rest of the states lies in shells that aren't named, such as most elements' outer s, or in no orbital, as between the atoms. Most metals' empty p shells aren't projected on, so their neighbours' counts and shares take in part of that weight.", "These states are calculated without spin–orbit coupling, which would split Ir 5d.", "The remaining notes are on the crystal's structure and ground state.", "r²SCAN puts the magnetic metals Cr, Fe and Co too low in energy beside many of their compounds, so one that has been made can seem unstable, most of all where that element is among its competing phases.", "r²SCAN can give a metal moments that are too large, or that the real one lacks, and can choose the wrong order."], "structure": {"cell": {"a": 4.064, "c": 5.248}, "sites": [["V", "2c", "1/3", "2/3", 0.25], ["Co", "2d", "1/3", "2/3", 0.75], ["Ir", "2a", 0, 0, 0]], "relaxed_in": "r²SCAN", "starting_structure": "a calculated one from the Alexandria database"}, "values": {"filled_shells": {"V 3d": {"electrons_per_atom": 3.9, "centre_eV": -2.85, "lower_mark_eV": -5.7, "upper_mark_eV": -0.9}, "Co 3d": {"electrons_per_atom": 7.8, "centre_eV": -2.79, "lower_mark_eV": -5.0, "upper_mark_eV": -1.3}, "Ir 5d": {"electrons_per_atom": 7.9, "centre_eV": -4.08, "lower_mark_eV": -6.1, "upper_mark_eV": -1.6}}, "states_at_the_fermi_level_per_eV_per_atom": 0.42, "mean_states_per_eV_per_atom_in_ranges_from_the_fermi_level": {"−1.5 to 0 eV": 0.7, "−0.3 to 0 eV": 0.26, "0 to 0.3 eV": 1.02, "0 to 1.5 eV": 1.54}, "shares_at_the_fermi_level_percent": {"V 3d": 42, "Ir 5d": 32, "Co 3d": 19, "the rest": 7}, "states_at_the_fermi_level_per_eV_per_atom_of_its_element": {"V 3d": 0.53, "Co 3d": 0.25, "Ir 5d": 0.4}}, "ground_state": {"method": "r²SCAN", "program": "our DFT code", "energy_above_hull_meV_per_atom": 47, "magnetic_order": "antiferromagnetic"}, "notes_on_the_results": {"notes": ["Within 1.5 eV of the Fermi level the density of states, per eV and atom and averaged over about 0.1 eV, is highest (2.03) at +1.45 eV. Within 1.5 eV of the Fermi level it is lowest (0.21) at −0.25 eV."]}, "run_times": {"this_property": ["Our DFT code, r²SCAN single point with density of states (6 atoms, 700 k-points, 4,693-point k-mesh for the density of states, spin-polarised): 34 s on 16 vCPUs (AMD EPYC)."]}}